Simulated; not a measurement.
{"formula": "MgIr2O6", "space_group": "P4_2/mnm", "property": "Raman spectrum", "method": {"name": "harmonic modes at Γ, from force constants by displacements in r²SCAN", "program": "The DFT code, with our own scripts for the modes and their symmetries", "known_error": "In our tests on 8 metals, half of 23 measured Raman lines were met within 2.1%, but three were 13 to 15% off."}, "notes": ["Only a few kinds of bond are examined in naming a mode's motion, so it may also stretch others.", "The lines' areas aren't calculated.", "Scattering by magnons is left out.", "The k-points can move a metal's low modes far: in our tests a denser mesh raised one by half in one metal, and made a large imaginary one real in another.", "The values leave out spin–orbit coupling.", "The remaining notes are on the crystal's structure and ground state.", "Without a U, r²SCAN can turn an insulating oxide or halide with moments into a metal.", "The magnetic orders were compared without spin–orbit coupling, which is strong on Ir, and can change which is lowest.", "r²SCAN can give a metal moments that are too large, or that the real one lacks, and can choose the wrong order."], "caution": "Some of these results are doubtful; see the notes after them.", "structure": {"cell": {"a": 4.519, "c": 9.289}, "sites": [["Mg", "2a", 0, 0, 0], ["Ir", "4e", 0, 0, 0.3318], ["O", "4f", 0.3137, 0.3137, 0], ["O", "8j", 0.3008, 0.3008, 0.3306]], "relaxed_in": "r²SCAN", "starting_structure": "a guess, made by putting other elements into another crystal's structure, and relaxing or resizing it with learned potentials"}, "values": {"lines_allowed_by_symmetry": 16, "strongest_line_cm-1": null, "strongest_line_percent_of_area": null, "strongest_line_efficiency_1e-9_per_cm_per_sr": null, "total_efficiency_1e-9_per_cm_per_sr": null, "lines": [{"frequency_cm-1": 106, "symmetry": "Eg", "kinetic_energy_and_motion": "Ir 87%"}, {"frequency_cm-1": 154, "symmetry": "B1g", "kinetic_energy_and_motion": "O 100%"}, {"frequency_cm-1": 215, "symmetry": "B2g", "kinetic_energy_and_motion": "Ir 87%"}, {"frequency_cm-1": 222, "symmetry": "Eg", "kinetic_energy_and_motion": "Ir 98%"}, {"frequency_cm-1": 273, "symmetry": "A1g", "kinetic_energy_and_motion": "Ir 98%"}, {"frequency_cm-1": 354, "symmetry": "Eg", "kinetic_energy_and_motion": "O 92%"}, {"frequency_cm-1": 359, "symmetry": "B1g", "kinetic_energy_and_motion": "O 100%"}, {"frequency_cm-1": 502, "symmetry": "Eg", "kinetic_energy_and_motion": "O 100%"}, {"frequency_cm-1": 513, "symmetry": "B2g", "kinetic_energy_and_motion": "O 93%; stretches Mg–O and Ir–O"}, {"frequency_cm-1": 544, "symmetry": "Eg", "kinetic_energy_and_motion": "O 97%; stretches Ir–O"}, {"frequency_cm-1": 589, "symmetry": "A1g", "kinetic_energy_and_motion": "O 99%"}, {"frequency_cm-1": 630, "symmetry": "Eg", "kinetic_energy_and_motion": "O 96%; stretches Ir–O"}, {"frequency_cm-1": 654, "symmetry": "B2g", "kinetic_energy_and_motion": "O 94%; stretches Ir–O"}, {"frequency_cm-1": 673, "symmetry": "A1g", "kinetic_energy_and_motion": "O 100%; stretches Ir–O"}, {"frequency_cm-1": 736, "symmetry": "B2g", "kinetic_energy_and_motion": "O 99%; stretches Ir–O"}, {"frequency_cm-1": 746, "symmetry": "A1g", "kinetic_energy_and_motion": "O 100%; stretches Ir–O"}], "optical_modes_by_where_symmetry_allows_them": {"Raman": "4A1g + 2B1g + 4B2g + 6Eg", "infrared": "4A2u + 8Eu", "neither Raman nor infrared": "A1u + 2A2g + 5B1u + B2u"}}, "ground_state": {"method": "r²SCAN", "program": "dft", "energy_above_hull_meV_per_atom": 0, "magnetic_order": "antiferromagnetic"}, "notes_on_the_results": {"notes": ["In r²SCAN the crystal has no gap, so any laser would be in resonance.", "A separate calculation of its harmonic spectrum, by frozen waves, found no imaginary mode at its own wavevectors.", "The remaining notes are on the crystal's structure and ground state.", "Spin–orbit coupling takes the ground state's density of states at the Fermi level from 0.22 to 0.16 per eV per atom.", "By the formula's charges, its Ir has four 5d electrons, and in an octahedron spin–orbit coupling usually leaves such an ion with no moment (J = 0). So the real crystal may well have no moments on Ir, and no order of them. In our tests K₂OsBr₆ and Ba₂YIrO₆ kept their moments even with the coupling, though both are really non-magnetic (Warzanowski et al., doi:10.1103/PhysRevB.108.125120, 2023; and Hammerath et al., arXiv:1707.06027, 2017).", "Spin–orbit coupling takes the ground state's largest spin moment from 0.38 to 0.14 μB."]}, "run_times": {"this_property": ["r²SCAN finite-difference Γ-point phonons with their ground state (18 atoms, 486 k-points, spin-polarised): 35 min on 16 vCPUs (Intel Xeon)."]}}